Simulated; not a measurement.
{"material": "AlN with Sc on 27.1% of the cation sites, stress-free", "wanted": "its permittivity, stiffness and piezoelectric constants", "series": ["AlN with n Sc on cation sites, in a cell of 48 formula units, stress-free: the number n changes"], "method": "Plane-wave PAW DFT in our DFT code, at 0 K, in a neutral periodic cell of 48 formula units, Al35Sc13N48, with a smooth cutoff centred at 570 eV (510 in HSE06). Structures were searched with the learned potential PET-MAD, and relaxed on the forces of r²SCAN+rVV10. The cations are in one fixed quasi-random arrangement. The cell's a and c are relaxed, and it keeps its hexagonal shape. Values in r²SCAN, PBEsol, LDA and HSE06 are each relaxed again in that functional, on its own lattice. Gaps are between the last filled and the first empty level on four k-points that include Γ, after a search for lower electronic states. Optical permittivities and Born charges are by perturbation theory, on k-points that our DFT code refines. The ions' harmonic response, the stiffness and the Berry phases are by finite differences on the k-point (¼, ¼, ¼), and in HSE06 on those four points.", "definitions": "Permittivities are relative and at fixed strain, stiffnesses are at fixed field, and piezoelectric constants are the proper ones. All are those of one domain, with no part from moving walls, hopping defects or a change of phase. Axis 3 is c, from a cation to the anion that it bonds along c, and the tensors are averaged about it. d33f = e33/C33 and e31f = e31 − e33·C13/C33 are a clamped film's, kt² = e33²/(e33² + ε₀·ε33·C33), and the sound speed is the longitudinal one at open circuit. The effective polar frequency is that at which one vibration with all the Born charges' strength would give the ions' part of the permittivity. The shifts are means along axis 3, for a field or a strain along it, and linearity is tested only there. Coordinations are Hoppe's effective ones.", "known_errors": ["Mean errors of r²SCAN+rVV10 against measurements at room temperature, with marks that were set beforehand: undoped wurtzites' stiffness, 5% on 15 values (mark 10%); undoped wurtzites' piezoelectric constants, 17% on 6 values (mark 20%); undoped wurtzites' static permittivity, 8% on 5 values (mark 15%); AlScN's stiffness, 5% on 14 values (mark 10%) and 8% on 6 changes with doping (mark 50%); AlScN's piezoelectric constants e, 10% on 11 values (mark 20%) and 22% on 2 changes with doping (mark 50%); AlScN's piezoelectric constants d, 13% on 7 values (mark 30%); d33 in wurtzite alloys other than AlScN, 57% on 4 values (mark 30%), which misses; their gain in d33, 37% on 6 changes with doping (mark 50%); AlN alloys' coupling, 36% on 7 values (mark 30%) and 65% on 2 changes with doping (mark 50%), which misses; AlN alloys' sound speed, 6% on 5 values (mark 7%) and 20% on 3 changes with doping (mark 50%); AlN alloys' static permittivity, 19% on 8 values (mark 20%); wurtzites' optical permittivity, 12% on 11 values (mark 10%) and 37% on 5 changes with doping (mark 50%), which misses.", "For AlN and its alloys alone, the sizes were off by these amounts: static permittivity −35 to +15% (9 values); constants e −13 to +24% (14 values); constants d −22 to +28% (9 values); coupling −4 to +94% (7 values); stiffness −16 to +14% (19 values); optical permittivity −6 to −3% (3 values).", "Most alloys' measured values are films' or resonators', and laboratories differ by up to about half, so that error may not all be the method's. Strained films, GaN's piezoelectric constants and hosts other than AlN, GaN and ZnO weren't checked against measurements.", "Against denser k-meshes, in three alloys, the semilocal permittivities, stiffnesses and e33 moved by 0.2% at most, and the shears' e by under 2%.", "In 8 polar cells VASP, along our DFT code's patterns of shifts, differed on average by 12.6% in the ions' part of ε33, 1.2% in e33 and 0.3% in C33.", "In 12 nitride alloys, the standard deviation between two or three quasi-random arrangements was 0 to 8% in e33, 1 to 12% in d33f and 0 to 5% in ε33."], "phases": {"wurtzite": {"static_permittivity_33": {"r²SCAN+rVV10": 12.06, "r²SCAN": 12.07, "PBEsol": 12.91, "LDA": 12.69, "HSE06": 11.95}, "static_permittivity_11": {"r²SCAN+rVV10": 9.13, "r²SCAN": 9.17, "PBEsol": 9.68, "LDA": 9.49, "HSE06": 8.97}, "optical_permittivity_33": {"r²SCAN+rVV10": 5.05, "r²SCAN": 5.03, "PBEsol": 5.53, "LDA": 5.46, "HSE06": 4.83}, "optical_permittivity_11": {"r²SCAN+rVV10": 4.83, "r²SCAN": 4.82, "PBEsol": 5.25, "LDA": 5.2, "HSE06": 4.63}, "e33_C_per_m2": {"r²SCAN+rVV10": 2.24, "r²SCAN": 2.16, "PBEsol": 2.37, "LDA": 2.5, "HSE06": 2.26}, "e31_C_per_m2": {"r²SCAN+rVV10": -0.72, "r²SCAN": -0.69, "PBEsol": -0.74, "LDA": -0.78, "HSE06": -0.71}, "e15_C_per_m2": {"r²SCAN+rVV10": -0.26, "r²SCAN": -0.25, "PBEsol": -0.27, "LDA": -0.29, "HSE06": -0.26}, "d33_pm_per_V": {"r²SCAN+rVV10": 15.6, "r²SCAN": 14.6, "PBEsol": 19.4, "LDA": 20.7, "HSE06": 15.8}, "d31_pm_per_V": {"r²SCAN+rVV10": -5.8, "r²SCAN": -5.4, "PBEsol": -7.2, "LDA": -7.6, "HSE06": -5.8}, "d15_pm_per_V": {"r²SCAN+rVV10": -2.5, "r²SCAN": -2.4, "PBEsol": -2.8, "LDA": -2.8, "HSE06": -2.4}, "d33f_pm_per_V": {"r²SCAN+rVV10": 9.29, "r²SCAN": 8.85, "PBEsol": 10.87, "LDA": 11.22, "HSE06": 9.41}, "e31f_C_per_m2": {"r²SCAN+rVV10": -1.94, "r²SCAN": -1.83, "PBEsol": -2.15, "LDA": -2.33, "HSE06": -1.95}, "thickness_coupling_kt2_percent": {"r²SCAN+rVV10": 16.3, "r²SCAN": 15.2, "PBEsol": 18.4, "LDA": 19.9, "HSE06": 16.7}, "C33_GPa": {"r²SCAN+rVV10": 242, "r²SCAN": 244, "PBEsol": 218, "LDA": 223, "HSE06": 240}, "C11_GPa": {"r²SCAN+rVV10": 327, "r²SCAN": 326, "PBEsol": 308, "LDA": 323, "HSE06": 329}, "C12_GPa": {"r²SCAN+rVV10": 148, "r²SCAN": 145, "PBEsol": 145, "LDA": 155, "HSE06": 147}, "C13_GPa": {"r²SCAN+rVV10": 131, "r²SCAN": 128, "PBEsol": 130, "LDA": 138, "HSE06": 131}, "C44_GPa": {"r²SCAN+rVV10": 104, "r²SCAN": 104, "PBEsol": 97, "LDA": 102, "HSE06": 106}, "sound_speed_along_c_km_per_s": {"r²SCAN+rVV10": 9.26, "r²SCAN": 9.27, "PBEsol": 8.9, "LDA": 8.98, "HSE06": 9.25}, "gap_eV": {"r²SCAN+rVV10": 3.92, "r²SCAN": 3.95, "PBEsol": 3.42, "LDA": 3.38, "HSE06": 4.81}, "lattice_constants_A": {"r²SCAN+rVV10": [3.229, 5.007], "r²SCAN": [3.231, 5.021], "PBEsol": [3.235, 4.997], "LDA": [3.211, 4.948], "HSE06": [3.23, 5.005]}, "what_explains_them_in_r²SCAN+rVV10": {"c_over_a": 1.551, "mean_u": 0.3911, "least_and_most_buckling_of_a_column_A": [0.34, 0.63], "volume_per_cation_site_A3": 22.6, "density_g_per_cm3": 3.369, "by_element": {"Al": {"coordination": 4.0, "bond_A": 1.903, "bader_charge_e": 2.49, "born_charge_11_33_e": [2.61, 2.74], "shift_against_N_pm_per_MV_per_cm": 0.25, "shift_against_N_pm_per_percent_of_strain": 0.99}, "Sc": {"coordination": 4.0, "bond_A": 2.071, "bader_charge_e": 1.88, "born_charge_11_33_e": [2.99, 3.22], "shift_against_N_pm_per_MV_per_cm": 0.42, "shift_against_N_pm_per_percent_of_strain": 2.25}, "N": {"coordination": 3.8, "bond_A": 1.933, "bader_charge_e": -2.33, "born_charge_11_33_e": [-2.71, -2.87]}}, "largest_shear_stress_that_the_held_shape_leaves_GPa": 0.6, "effective_polar_frequency_11_33_per_cm": [624, 516], "ions'_part_of_the_permittivity_33": {"linear": 7.01, "between fields of ±1 MV/cm": 7.0}, "with_the_ions_clamped": {"e33_C_per_m2": -0.51, "C33_GPa": 382}, "ions'_part_of_e33_C_per_m2": {"linear": 2.75, "between strains of ±0.5%": 2.75}}}}, "changes": {"from": "AlN, stress-free", "the wurtzite phase's static permittivity along c": {"r²SCAN+rVV10": 2.91, "r²SCAN": 2.9, "PBEsol": 3.12, "LDA": 3.16, "HSE06": 2.8, "methods_agree_on_the_sign": "yes"}, "the wurtzite phase's e33, in C/m²": {"r²SCAN+rVV10": 0.73, "r²SCAN": 0.7, "PBEsol": 0.78, "LDA": 0.86, "HSE06": 0.73, "methods_agree_on_the_sign": "yes"}, "the wurtzite phase's d33 with its plane clamped, in pm/V": {"r²SCAN+rVV10": 5.37, "r²SCAN": 5.04, "PBEsol": 6.39, "LDA": 6.79, "HSE06": 5.39, "methods_agree_on_the_sign": "yes"}, "the wurtzite phase's thickness coupling kt², in %": {"r²SCAN+rVV10": 9.5, "r²SCAN": 8.8, "PBEsol": 10.8, "LDA": 12.0, "HSE06": 9.6, "methods_agree_on_the_sign": "yes"}, "the wurtzite phase's C33, in GPa": {"r²SCAN+rVV10": -142, "r²SCAN": -140, "PBEsol": -136, "LDA": -148, "HSE06": -141, "methods_agree_on_the_sign": "yes"}}, "r²SCAN+rVV10_structure_of_the_wurtzite_phase": {"cell_A": [[9.686, 0.0, 0.0], [0.0, 11.184, 0.0], [0.0, 0.0, 10.014]], "fractional_positions": {"Al": "0.0001 0.0091 0.0008; 0.1621 0.2515 0.0026; 0.9987 0.1638 0.2517; 0.1617 0.4123 0.2491; 0.9944 0.0026 0.5026; 0.1535 0.2535 0.5009; 0.9951 0.1697 0.7519; 0.1576 0.4155 0.7532; 0.0030 0.4967 0.9995; 0.0022 0.6697 0.2573; 0.1563 0.9196 0.2572; 0.9947 0.4976 0.5039; 0.1569 0.7534 0.5050; 0.9948 0.6627 0.7452; 0.1583 0.9198 0.7475; 0.3294 0.1724 0.2619; 0.5034 0.4089 0.2580; 0.5090 0.2481 0.4987; 0.3324 0.4947 0.0074; 0.5009 0.7467 0.9977; 0.5074 0.9206 0.2575; 0.5096 0.7515 0.5055; 0.5049 0.9131 0.7464; 0.8367 0.2492 0.9997; 0.6703 0.1614 0.2583; 0.6738 0.9985 0.5045; 0.8344 0.2498 0.5038; 0.6752 0.1657 0.7466; 0.8378 0.4164 0.7539; 0.6636 0.4988 0.9981; 0.8379 0.9196 0.2567; 0.6768 0.5004 0.5058; 0.8346 0.7510 0.5050; 0.6733 0.6681 0.7508; 0.8395 0.9198 0.7467", "Sc": "0.1594 0.7507 0.9930; 0.3307 0.9989 0.0047; 0.5015 0.2525 0.0029; 0.3327 0.9949 0.4842; 0.3276 0.1650 0.7354; 0.5042 0.4173 0.7401; 0.3318 0.6714 0.2438; 0.3274 0.4962 0.4860; 0.3322 0.6684 0.7427; 0.6714 0.0002 0.9935; 0.8361 0.4134 0.2426; 0.8368 0.7502 0.9921; 0.6680 0.6689 0.2474", "N": "0.9994 0.0032 0.1929; 0.1626 0.2477 0.1949; 0.9957 0.1649 0.4420; 0.1449 0.4108 0.4361; 0.9988 0.0072 0.6909; 0.1466 0.2573 0.6890; 0.0001 0.1717 0.9431; 0.1664 0.4146 0.9462; 0.0136 0.5099 0.1882; 0.1544 0.7604 0.2000; 0.9976 0.6632 0.4492; 0.1455 0.9123 0.4443; 0.9981 0.4990 0.6938; 0.1486 0.7568 0.6965; 0.9981 0.6495 0.9308; 0.1535 0.9269 0.9360; 0.3315 0.0027 0.2250; 0.5017 0.2434 0.2134; 0.3291 0.1835 0.4547; 0.5183 0.4126 0.4504; 0.3328 0.9826 0.6946; 0.5147 0.2405 0.6876; 0.3217 0.1727 0.9441; 0.4975 0.4262 0.9462; 0.3342 0.4831 0.2054; 0.5011 0.7669 0.1855; 0.3329 0.6835 0.4586; 0.5202 0.9105 0.4449; 0.3168 0.4920 0.6903; 0.5171 0.7520 0.6924; 0.3399 0.6580 0.9596; 0.4996 0.9044 0.9341; 0.6705 0.9998 0.2036; 0.8330 0.2349 0.1896; 0.6727 0.1629 0.4480; 0.8338 0.4143 0.4506; 0.6714 0.9995 0.6970; 0.8345 0.2521 0.6939; 0.6788 0.1747 0.9339; 0.8345 0.4153 0.9503; 0.6539 0.4926 0.1868; 0.8471 0.7579 0.2004; 0.6712 0.6646 0.4543; 0.8352 0.9160 0.4484; 0.6852 0.5074 0.6948; 0.8352 0.7535 0.6982; 0.6582 0.6601 0.9431; 0.8499 0.9248 0.9337"}}, "run_times": ["one phase's search with PET-MAD, and its r²SCAN+rVV10 relaxations in our DFT code (96 atoms): 152 s on 4 vCPUs (AMD EPYC).", "one phase's search with PET-MAD, and its r²SCAN+rVV10 relaxations in our DFT code (96 atoms): 166 s on 8 vCPUs (AMD EPYC).", "r²SCAN+rVV10 relaxations and responses to fields and strains, for 1 phase, in our DFT code (96 atoms): 811 s on 8 vCPUs (AMD EPYC).", "the phases relaxed again in r²SCAN, in our DFT code, with steps from PET-MAD (96 atoms): 42 s on 4 vCPUs (AMD EPYC).", "r²SCAN relaxations and responses to fields and strains, for 1 phase, in our DFT code (96 atoms): 492 s on 8 vCPUs (AMD EPYC).", "the phases relaxed again in PBEsol, in our DFT code, with steps from PET-MAD (96 atoms): 30 s on 4 vCPUs (AMD EPYC).", "PBEsol relaxations and responses to fields and strains, for 1 phase, in our DFT code (96 atoms): 402 s on 8 vCPUs (AMD EPYC).", "the phases relaxed again in LDA, in our DFT code, with steps from PET-MAD (96 atoms): 38 s on 4 vCPUs (AMD EPYC).", "LDA relaxations and responses to fields and strains, for 1 phase, in our DFT code (96 atoms): 349 s on 8 vCPUs (AMD EPYC).", "HSE06 relaxations and responses to fields and strains, for 1 phase, in our DFT code (96 atoms): 125 s on one H200."]}